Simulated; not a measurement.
{"subject": "Diffusion of one Ti adatom at an A step (with a square microfacet) of Hf(0001)", "series": ["Adatoms at an A step (with a square microfacet) of Hf(0001), in which the adatom changes", "Ti adatoms at an A step (with a square microfacet) of metals' close-packed faces, in which the substrate's metal changes"], "substrate": "The cell has Hf₁₀₈ and one adatom, in 9.48 × 22.45 Å at 90°, and is 25.9 Å high. It was cut from the hcp crystal (a = 3.160 Å in PBEsol, and r²SCAN+rVV10's c/a of 1.577), with close-packed rows along x, and its lowest 54 atoms are held. The slab is the vicinal (1 0 -1 8) face, whose straight steps have no kinks and lie only four or five rows apart. The clean slab was relaxed in each semilocal method, also from one random shake, which found nothing lower by over 0.02 eV. No other reconstruction was tried, whatever the real face does.", "method": {"PBEsol": "Plane-wave PAW in the DFT code, with a cutoff of 420 eV (the middle of a smooth one), 4 × 2 k-points shifted off Γ, Gaussian smearing of 0.15 eV extrapolated to zero, and a dipole correction. Spin is collinear, with a free moment. Each site and saddle is converged to 0.03 eV/Å on DFT's own forces, and each saddle's DFT curvature along its path is negative or nearly zero, unless a doubt says otherwise. Forces had an SCF tolerance of 1e-6 eV an atom, which is looser than the default. Each energy had the default, and the program's search for lower electronic states. In a magnetic slab that search keeps the order of the slab's moments.", "r²SCAN+rVV10": "Converged in the same way at its own lattice constant (+0.8%), with a cutoff of 450 eV. PBEsol's points didn't give its barriers, so it had a search of its own, from those paths.", "RPBE": "Converged in the same way at its own lattice constant (+2.3%), with a cutoff of 420 eV. Its points began at PBEsol's, and it had no search of its own for other sites or paths.", "search": "The learned potential PET-MAD-S v1.6.0, corrected to this case's 68 PBEsol points, proposed the structures. From 21 unlike places it found 5 sites and traced 6 paths between sites, and 1 exchange with one surface atom, of which DFT followed the lowest if it came within about 0.6 eV of the hops. Every energy here is DFT's, but which sites a saddle joins, and the stability of each point in other directions, rest on that corrected potential.", "left_out": "The energies have no zero-point or thermal part, and no spin–orbit coupling. The cell is neutral, and the surface has no defects but those named."}, "known_errors": ["Against 5 measured barriers along steps, r²SCAN+rVV10's median error is 35% (0.27 eV), and against 10 measured Ehrlich–Schwoebel barriers it is 0.15 eV (120% of their mean size), with 0.68 eV the worst. PBEsol's are 39% and 136%, and RPBE's 30% and 98%. Always guessing the median measured value would err by 18% and 0.05 eV (44%), so both miss our marks. It was noticed afterwards that one measured descent probably counts from a trap at the step's brink. Counted so, r²SCAN+rVV10's median error falls to 0.10 eV (85%), which still misses. Real steps have kinks, at which descent can be easier. On flat faces, mostly of metals, r²SCAN+rVV10's barriers have a median error of 26% against 87 measurements, which misses our mark of 20%.", "Against 26 measured adsorption energies of metal atoms, nearly all on metals, r²SCAN+rVV10's median error is 26% (0.53 eV; always guessing the measured median gives 15%), and it binds too strongly in 21. That misses our mark of 10%.", "A harder search from other starts, begun on another potential, was made for 7 random cases of this sort (1 slower one had not ended, and may do worse). It changed none of 27 barriers by over 0.03 eV, and 1 more had a value in only one of the searches. Rearranged structures are only met by chance, and it met one over 0.1 eV below the usual search's lowest in none of those cases.", "In 4 random cases at steps, one more layer with a finer k-mesh and more vacuum changed barriers by a mean of 0.02 eV (4% of their mean size) and at most 0.05 eV, and adsorption energies by a mean of 0.01 eV (1% or less of their mean size) and at most 0.01 eV. It changed one case's Ehrlich–Schwoebel barriers by more, from +0.09 to -0.06 eV by a hop, and from -0.07 to -0.16 by exchange. Wider terraces weren't tried. "], "meanings": "An adsorption energy is from the clean slab and the free atom, and is negative where the atom binds. The terrace's hop runs along the step, between the first and second rows behind the edge's own. A barrier for descending counts from the lowest site at the brink, or from the terrace's if the brink has none. An Ehrlich–Schwoebel barrier is the descent's saddle less that of the terrace's hop. In an exchange the adatom takes the place of an atom of the edge, and pushes it out to the step's foot. Exchange on the terrace and along the foot isn't covered, though on some (100) faces it is the terrace's easier move.", "doubts": ["Some of these results are doubtful; see the notes after them."], "energies_eV": {"barrier for hopping on the terrace": {"PBEsol": 0.077, "RPBE": 0.1}, "barrier for hopping along the step's foot": {"PBEsol": 0.538, "r²SCAN+rVV10": 0.422, "RPBE": 0.47}, "barrier for descending by a hop": {"PBEsol": 1.458, "r²SCAN+rVV10": 1.433, "RPBE": 1.321}, "Ehrlich–Schwoebel barrier, by a hop": {"PBEsol": 1.38, "RPBE": 1.222}, "barrier for descending by exchange": {"PBEsol": 0.644, "r²SCAN+rVV10": 0.822, "RPBE": 0.769}, "Ehrlich–Schwoebel barrier, by exchange": {"PBEsol": 0.567, "RPBE": 0.669}, "energy at the step's foot, from the terrace": {"PBEsol": -0.835, "r²SCAN+rVV10": -0.613, "RPBE": -0.663}, "adsorption energy at the step's foot": {"PBEsol": -5.322, "r²SCAN+rVV10": -4.584, "RPBE": -4.406}}, "agreement_between_methods": ["The barrier for hopping along the step's foot spans 0.116 eV among these 3 methods, or 24% of their mean size.", "The adsorption energy at the step's foot spans 0.916 eV among these 3 methods, or 19% of their mean size.", "Of descent by a hop and descent by exchange, descent by exchange is lower in PBEsol, r²SCAN+rVV10 and RPBE.", "They agree on the sign of each energy that more than one of them gives."], "rates_per_second": {"about": "At 25, 100, 250 and 400 °C, for crossing one copy of that saddle from the site that its barrier counts from, by transition-state theory with no tunnelling or recrossing. Every method takes PBEsol's prefactors, which treat the adatom alone, on a held slab, as a quantum harmonic oscillator. The prefactors haven't been checked against measurements, and an error of 0.1 eV in a barrier changes a rate 49-fold at 25 °C and 5.6-fold at 400 °C.", "hopping on the terrace": {"prefactor": "1.8e12, 1.8e12, 1.8e12, 1.8e12 (from vibrations of 1.6, 2.4 and 5.9 THz at the site, and 2.1 and 6.0 THz across the saddle)", "note": "The barrier is under 3 kT from 25 °C in PBEsol, and from 250 °C in RPBE. The motion is then no longer by separate hops, and the rate is only a scale.", "PBEsol": "9.0e10, 1.7e11, 3.3e11, 4.8e11", "r²SCAN+rVV10": "3.7e8, 2.1e9, 1.4e10, 4.2e10", "RPBE": "3.7e10, 8.1e10, 2.0e11, 3.2e11", "fastest_over_slowest": "2.4e2, 80, 23, 11"}, "hopping along the step's foot": {"prefactor": "5.1e12, 5.0e12, 5.0e12, 5.0e12 (from vibrations of 3.6, 3.8 and 5.8 THz at the site, and 2.9 and 5.5 THz across the saddle)", "PBEsol": "4.1e3, 2.7e5, 3.3e7, 4.7e8", "r²SCAN+rVV10": "3.7e5, 1.0e7, 4.3e8, 3.4e9", "RPBE": "5.8e4, 2.3e6, 1.5e8, 1.5e9", "fastest_over_slowest": "91, 37, 13, 7.4"}, "descending by a hop": {"prefactor": "1.8e12, 1.8e12, 1.8e12, 1.8e12 (from vibrations of 1.6, 2.4 and 5.9 THz at the site, and 2.8 and 4.7 THz across the saddle)", "PBEsol": "4.0e-13, 3.6e-8, 1.6e-2, 2.1e1", "r²SCAN+rVV10": "1.1e-12, 7.8e-8, 2.8e-2, 3.3e1", "RPBE": "8.3e-11, 2.5e-6, 3.3e-1, 2.3e2", "fastest_over_slowest": "2.1e2, 71, 21, 11"}, "descending by exchange": {"prefactor": "1.8e12, 1.8e12, 1.8e12, 1.8e12 (assumed to be that for hopping on the terrace, so these rates may be tenfold off or more)", "PBEsol": "2.4e1, 3.6e3, 1.1e6, 2.7e7", "r²SCAN+rVV10": "2.3e-2, 1.4e1, 2.2e4, 1.3e6", "RPBE": "1.8e-1, 7.4e1, 7.1e4, 3.2e6", "fastest_over_slowest": "1.0e3, 2.5e2, 52, 22"}}, "sites_and_saddles_in_PBEsol": {"terrace site": {"nearest_neighbours_A": "1 Hf at 2.68, 1 Hf at 2.70, 1 Hf at 3.09", "distance_beyond_the_edge's_row_A": -5.58, "height_over_the_edge's_row_A": 2.13, "most_displaced_atom_of_the_slab": "Hf, by 0.15 Å", "adatom's_Hirshfeld_moment_muB": 1.51, "cell's_moment_muB": 1.93, "change_in_the_work_function_eV": -0.19, "atoms_around_the_adatom_A": "Ti 0.00 0.00 0.00; Hf -1.57 0.70 -2.06; Hf 1.61 0.70 -2.05; Hf 0.02 -1.93 -2.42; Hf 0.02 3.28 -1.28; Hf -3.14 -2.03 -2.41; Hf 3.19 -2.03 -2.41"}, "saddle on the terrace": {"energy_over_the_terrace_site_eV": 0.077, "nearest_neighbours_A": "1 Hf at 2.56, 1 Hf at 2.94, 1 Hf at 3.03", "distance_beyond_the_edge's_row_A": -4.59, "height_over_the_edge's_row_A": 2.11, "most_displaced_atom_of_the_slab": "Hf, by 0.22 Å", "adatom's_Hirshfeld_moment_muB": 1.55, "cell's_moment_muB": 2.07, "change_in_the_work_function_eV": -0.2, "adatom's_rough_share_of_the_motion_along_the_path": 0.92, "atoms_around_the_adatom_A": "Ti 0.00 0.00 0.00; Hf -0.96 -0.25 -2.36; Hf 0.65 2.39 -1.58; Hf 2.15 -0.28 -2.12; Hf -2.41 2.35 -1.48; Hf 0.62 -2.90 -2.59"}, "saddle of the descent by a hop": {"energy_over_the_terrace_site_eV": 1.458, "nearest_neighbours_A": "2 Hf at 2.69", "distance_beyond_the_edge's_row_A": 1.08, "height_over_the_edge's_row_A": 1.78, "most_displaced_atom_of_the_slab": "Hf, by 0.09 Å", "adatom's_Hirshfeld_moment_muB": 2.19, "cell's_moment_muB": 3.0, "change_in_the_work_function_eV": -0.17, "adatom's_rough_share_of_the_motion_along_the_path": 0.93, "atoms_around_the_adatom_A": "Ti 0.00 0.00 0.00; Hf 1.60 -0.66 -2.06; Hf -1.61 -0.66 -2.06; Hf 0.00 -3.13 -2.44; Hf 1.57 1.82 -3.82; Hf -1.57 1.81 -3.82"}, "saddle of the descent by exchange": {"energy_over_the_terrace_site_eV": 0.644, "nearest_neighbours_A": "1 Hf at 2.59, 1 Hf at 2.75, 1 Hf at 2.81", "distance_beyond_the_edge's_row_A": -0.82, "height_over_the_edge's_row_A": 1.34, "most_displaced_atom_of_the_slab": "Hf, by 1.22 Å, with its neighbours 1 Ti at 2.59, 1 Hf at 2.65, 1 Hf at 3.03, 1 Hf at 3.04 Å", "adatom's_Hirshfeld_moment_muB": 1.24, "cell's_moment_muB": 1.96, "change_in_the_work_function_eV": -0.13, "adatom's_rough_share_of_the_motion_along_the_path": 0.52, "atoms_around_the_adatom_A": "Ti 0.00 0.00 0.00; Hf -0.54 2.26 -1.14; Hf 1.45 -1.58 -1.73; Hf -1.69 -1.44 -1.72; Hf 2.83 1.02 -0.96; Hf -3.31 1.01 -1.00; Hf 1.27 0.88 -3.40; Hf -1.77 0.89 -3.55"}, "site at the step's foot": {"energy_over_the_terrace_site_eV": -0.835, "nearest_neighbours_A": "2 Hf at 2.78, 1 Hf at 2.95, 2 Hf at 3.01", "distance_beyond_the_edge's_row_A": 2.7, "height_over_the_edge's_row_A": -0.19, "most_displaced_atom_of_the_slab": "Hf, by 0.13 Å", "adatom's_Hirshfeld_moment_muB": 0.85, "cell's_moment_muB": 1.14, "change_in_the_work_function_eV": -0.06, "atoms_around_the_adatom_A": "Ti 0.00 0.00 0.00; Hf 1.59 -0.22 -2.28; Hf -1.59 -0.22 -2.28; Hf 0.00 2.38 -1.74; Hf 1.55 -2.55 -0.41; Hf -1.55 -2.55 -0.41; Hf 0.00 -2.92 -2.88"}, "saddle along the step's foot": {"energy_over_the_terrace_site_eV": -0.298, "nearest_neighbours_A": "1 Hf at 2.60, 2 Hf at 3.02, 1 Hf at 3.12", "distance_beyond_the_edge's_row_A": 3.23, "height_over_the_edge's_row_A": -0.24, "most_displaced_atom_of_the_slab": "Hf, by 0.16 Å", "adatom's_Hirshfeld_moment_muB": 1.55, "cell's_moment_muB": 2.48, "change_in_the_work_function_eV": -0.08, "adatom's_rough_share_of_the_motion_along_the_path": 0.91, "atoms_around_the_adatom_A": "Ti 0.00 0.00 0.00; Hf 0.00 -0.78 -2.48; Hf 1.53 1.90 -1.78; Hf -1.53 1.90 -1.78; Hf 0.00 -3.06 -0.57; Hf 3.08 -0.76 -2.26; Hf -3.09 -0.76 -2.26"}}, "clean_surface": {"work_function_eV": {"PBEsol": 4.02, "r²SCAN+rVV10": 4.0, "RPBE": 3.8}, "largest_Hirshfeld_moment_of_an_atom_muB": {"PBEsol": 0.0, "r²SCAN+rVV10": 0.83, "RPBE": 0.3}}, "free_atom": {"moment_muB": {"PBEsol": 4.0, "r²SCAN+rVV10": 4.0, "RPBE": 3.7}, "note": "Each is that method's lowest state, while the real atom has 2 unpaired electrons (by ASE's table)."}, "notes_on_the_results": {"doubts": ["For the clean slab, the program warned in r²SCAN+rVV10 that a lower magnetic order may exist.", "The clean slab is magnetic in r²SCAN+rVV10 (up to 0.83 μB on an atom) and RPBE (up to 0.30 μB on an atom), but not in PBEsol. That magnetism may be an error of the functional, which its values then carry."]}, "run_times": ["r²SCAN+rVV10 relaxation of a bulk metal in the DFT code (2 atoms): 16 s on 8 vCPUs (AMD EPYC).", "r²SCAN+rVV10 relaxation of a clean slab (108 atoms): 585 s on one H100.", "PBEsol relaxation of a bulk metal in the DFT code (2 atoms): 10 s on 8 vCPUs (AMD EPYC).", "PBEsol relaxation of a clean slab, 2 runs (108 atoms): 28 to 57 s each on one H100.", "search for sites and paths on the learned potential PET-MAD-S v1.6.0 (109 atoms): 497 s on 8 vCPUs (AMD EPYC).", "PBEsol single points that steer the search in the DFT code, 12 runs (109 atoms): 22 to 42 s each on one H100.", "search for sites and paths on the learned potential PET-MAD-S v1.6.0, corrected to the DFT points so far, 9 runs (109 atoms): 157 to 847 s each on 8 vCPUs (AMD EPYC, Intel Xeon).", "PBEsol points that settle a minimum, and its search for lower states, in the DFT code, 5 runs (109 atoms): 61 to 168 s each on one H100.", "PBEsol points that settle a saddle, and its search for lower states, in the DFT code, 7 runs (109 atoms): 90 to 220 s each on one H100.", "PBEsol single point of a clean slab, with the search for lower states, in the DFT code (108 atoms): 55 s on one H100.", "PBEsol states of a free atom in the DFT code (1 atoms): 24 s on 8 vCPUs (AMD EPYC).", "PBEsol single points for the adatom's vibrations in the DFT code, 5 runs (109 atoms): 88 to 97 s each on one H100.", "r²SCAN+rVV10 single point of a clean slab, with the search for lower states, in the DFT code (108 atoms): 135 s on one H100.", "r²SCAN+rVV10 states of a free atom in the DFT code (1 atoms): 146 s on 8 vCPUs (AMD EPYC).", "r²SCAN+rVV10 points that settle a minimum, and its search for lower states, in the DFT code, 3 runs (109 atoms): 232 to 422 s each on one H100.", "r²SCAN+rVV10 points that settle a saddle, and its search for lower states, in the DFT code, 6 runs (109 atoms): 229 to 354 s each on one H100.", "r²SCAN+rVV10 single points that steer the search in the DFT code, 4 runs (109 atoms): 169 to 227 s each on one H100.", "RPBE relaxation of a bulk metal in the DFT code (2 atoms): 22 s on 8 vCPUs (AMD EPYC).", "RPBE relaxation of a clean slab, 2 runs (108 atoms): 113 to 248 s each on one H100.", "RPBE single point of a clean slab, with the search for lower states, in the DFT code (108 atoms): 318 s on one H100.", "RPBE states of a free atom in the DFT code (1 atoms): 65 s on 8 vCPUs (AMD EPYC).", "RPBE points that settle a minimum, and its search for lower states, in the DFT code, 2 runs (109 atoms): 262 to 373 s each on one H100.", "RPBE points that settle a saddle, and its search for lower states, in the DFT code, 5 runs (109 atoms): 205 to 280 s each on one H100."]}